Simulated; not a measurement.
{"material": "amorphous SiO₂/largely crystalline HfO₂ with an oxide layer of 75% Al and 25% Sc", "family": "dipole layers between amorphous silica and largely crystalline hafnia", "design": {"dopant": "Sc", "codopant": "Al", "share": 75}, "added_cations_1e14_per_cm2": {"Al": 5.44, "Sc": 1.81}, "method": "Learned potentials made this structure. NEP89 quenched the two films, and PET-MAD relaxed them, and then, with every mass set to 25 u, melted the middle of the stack at 5000 K, held it at 3200 K for 4.5 ps, cooled it to 1400 K in 9 ps and then to 100 K, and relaxed it. r²SCAN at 500 eV (PAW, Γ point, dipole correction) then relaxed it for up to 12 steps, towards 0.12 eV/Å. Atoms tagged 0 stayed where the potentials put them, and those tagged 2 moved as one body. The undoped stacks' and crystalline oxides' values were calculated beforehand in the DFT code, with the same PAW files. A threshold shift is the vacuum step of a blank, which is the same stack with a layer of HfO₂, less this stack's.", "check_against_measurements": "This method missed its check: for six elements, differences between mean shifts were 0.32 V off, where 0.25 was allowed and predicting no change gives 0.44. That supports a large change's direction, and not its size. The other quantities are unchecked. Measured with Al alone, in other stacks: +40 mV for each 10¹⁴/cm² (Suarez-Segovia et al., IEEE Electron Device Letters), and +0.12 V for 0.56 nm of its oxide (Zheng et al., IEEE Transactions on Electron Devices, 2022). Measured with Sc alone, in other stacks: −0.05 V for a whole film of its oxide, with fixed charge taken out (Adachi et al., ECS Transactions 11(4), 157, 2007).", "limits": "There is no silicon channel, gate metal or fixed charge, and the layer was put at the interface by hand. The potentials have no explicit long-range electrostatics. PET-MAD's energies favour large dipoles more than r²SCAN's do, so it probably exaggerates differences between layers. The slab's free faces can set its gap. The melt's height is fixed by an assumed volume for each oxide, which the added thickness mostly repeats.", "note": "This is one small glass. Its step scatters from glass to glass by 0.6 to 1.2 V, depending on the layer, so only the mean of many is a prediction. A state's shares are as the DFT code divides it among the atoms, and another division would give other shares.", "zero_of_the_shifts": "The blank only adds HfO₂ to HfO₂, which should shift nothing, yet its vacuum step lies 0.26 ± 0.05 V from that of the stack with no layer, for an unknown cause. So the zero of these shifts is unsure by about that much, and those from the blank were mostly more negative than the measured ones.", "threshold_shift_of_all_cells_V": {"mean": 0.098, "standard_error": 0.076, "cells": 128, "mean_from_the_stack_with_no_layer": 0.363}, "r2SCAN": {"vacuum_step_hafnia_less_silica_eV": -1.738, "slab_gap_eV": 4.012, "highest_filled_state_shares": {"O": 0.94, "Si": 0.0, "Hf": 0.06, "Al": 0.0, "Sc": 0.0}, "lowest_empty_state_shares": {"O": 0.42, "Si": 0.0, "Hf": 0.56, "Al": 0.0, "Sc": 0.02}, "threshold_shift_V": 0.093, "largest_force_left_eV_per_angstrom": 0.105, "dopants": {"Al": {"effective_coordination_number": 4.07, "oxygen_bond_angstrom": 1.776, "share_of_its_oxygens_on_Si": 0.41, "share_of_its_oxygens_on_Hf": 0.64}, "Sc": {"effective_coordination_number": 5.55, "oxygen_bond_angstrom": 2.15, "share_of_its_oxygens_on_Si": 0.18, "share_of_its_oxygens_on_Hf": 0.82}}, "Si_O_Si_bridges": 43, "oxygens_on_one_Si": 10, "O_O_bonds": 0}, "structure_from_the_learned_potentials": {"cell_angstrom": [10.5, 10.5, 29.0], "elements": "O O O O O O Si Si Si O O O Si O Si Si Si Si O O O O O Si O O O Si O O Si O O O Si O O O Si O O Si O O O O O Si Si O Si O O O O O Si O O Si O Si O Si Si Si O O Si O O O O Hf Hf O Hf Hf O O Hf O O O Hf O O O O O O O Hf O Hf O O O O O Hf Hf O O O Hf Hf Hf O Hf O Hf O O O Hf O Hf O O O O O Hf O O O O O Hf O O Hf O Hf O O O Hf O O Hf Hf O Al Sc Al Al O Al O O O Al O O Sc O O O O O Al O", "tags": "11001100000011010001100001110101101101101100000100001011100001010101011112222112122221212122212121222122211211112112121221211112221211111111221211111111111111111111", "positions_angstrom": [[0.228, 4.816, 12.591], [3.144, 5.163, 10.791], [2.245, 6.961, 6.198], [9.739, 0.756, 5.411], [0.314, 1.074, 11.214], [7.334, 10.064, 10.433], [4.377, 3.445, 6.979], [8.325, 4.834, 6.76], [2.793, 5.748, 7.126], [3.972, 4.904, 6.347], [1.731, 2.239, 9.049], [9.006, 8.667, 5.739], [5.157, 1.641, 11.889], [3.909, 8.416, 13.402], [6.05, 4.673, 8.987], [7.999, 9.563, 11.913], [5.438, 9.182, 6.815], [8.047, 7.608, 6.536], [8.058, 1.578, 7.182], [1.958, 2.895, 11.582], [3.525, 7.718, 10.875], [2.16, 9.079, 7.948], [0.265, 2.458, 6.988], [9.608, 6.411, 8.77], [4.755, 3.789, 8.539], [6.997, 3.94, 10.059], [1.784, 6.975, 12.757], [0.523, 9.979, 11.451], [3.973, 8.956, 6.14], [8.547, 3.995, 12.097], [6.451, 1.424, 7.06], [6.626, 2.337, 12.123], [4.453, 3.023, 11.414], [10.213, 9.863, 7.618], [9.842, 4.642, 11.245], [10.318, 3.486, 10.238], [1.187, 9.284, 5.541], [5.45, 6.02, 9.706], [4.34, 0.86, 14.843], [9.506, 5.06, 7.872], [9.489, 5.956, 10.349], [3.174, 3.904, 11.805], [5.422, 9.258, 8.458], [1.712, 4.614, 7.598], [3.032, 2.526, 6.865], [6.487, 8.022, 6.409], [5.645, 2.652, 6.348], [3.862, 6.394, 9.978], [9.346, 2.083, 6.322], [3.34, 6.514, 8.439], [2.411, 8.58, 6.413], [6.914, 4.845, 7.606], [7.322, 8.127, 12.171], [8.411, 7.38, 8.145], [0.834, 9.458, 10.003], [9.618, 9.317, 11.842], [0.961, 2.357, 10.475], [0.404, 7.352, 8.542], [8.251, 6.157, 5.823], [1.647, 2.975, 7.62], [6.047, 0.08, 6.256], [2.769, 8.145, 12.314], [5.942, 1.275, 8.592], [6.929, 3.876, 11.675], [10.173, 9.781, 5.997], [5.962, 10.43, 9.565], [8.738, 3.546, 5.838], [5.0, 0.451, 10.794], [0.667, 8.96, 8.562], [4.533, 1.086, 13.254], [1.837, 9.525, 12.274], [5.167, 10.057, 15.326], [2.193, 2.663, 19.497], [2.016, 4.476, 22.056], [9.013, 4.47, 22.063], [0.264, 0.334, 21.765], [0.27, 7.059, 23.158], [7.196, 6.33, 19.677], [4.286, 10.04, 18.192], [7.267, 5.585, 21.778], [9.39, 9.237, 17.048], [7.267, 0.336, 21.772], [5.519, 5.916, 23.589], [0.249, 3.056, 21.574], [3.766, 1.806, 23.158], [8.763, 4.782, 16.234], [2.014, 0.666, 23.575], [5.854, 4.554, 15.793], [5.513, 3.104, 23.542], [3.428, 5.157, 17.672], [2.024, 8.359, 23.521], [3.783, 8.308, 21.569], [0.26, 1.808, 23.157], [6.205, 7.281, 14.507], [3.774, 7.061, 23.157], [1.844, 10.25, 20.012], [9.02, 8.357, 23.535], [2.821, 5.916, 15.145], [2.02, 5.92, 23.581], [2.008, 3.106, 23.524], [5.52, 9.721, 22.053], [0.483, 7.12, 19.621], [9.016, 0.661, 23.582], [3.769, 0.336, 21.763], [5.524, 8.358, 23.532], [8.449, 2.828, 18.95], [5.72, 8.758, 17.854], [5.519, 4.47, 22.065], [0.729, 6.047, 17.672], [2.348, 9.66, 18.165], [1.916, 5.414, 19.949], [7.165, 6.058, 15.862], [5.511, 0.661, 23.58], [2.636, 7.685, 18.831], [1.81, 8.686, 16.451], [7.263, 1.807, 23.165], [5.549, 5.11, 19.982], [9.015, 9.72, 22.055], [8.167, 5.826, 13.992], [9.022, 5.914, 23.586], [3.774, 3.057, 21.576], [1.052, 0.734, 17.692], [3.771, 5.583, 21.773], [1.066, 1.523, 15.803], [7.554, 9.505, 17.623], [8.462, 4.572, 19.86], [7.165, 2.559, 17.542], [9.007, 3.104, 23.54], [7.262, 3.054, 21.579], [2.018, 9.725, 22.049], [0.158, 8.787, 18.539], [0.266, 5.582, 21.772], [1.719, 4.09, 18.31], [9.665, 0.223, 15.677], [2.684, 6.961, 16.788], [9.164, 1.155, 19.743], [10.364, 3.085, 18.355], [7.821, 2.594, 14.761], [9.324, 4.167, 14.183], [6.94, 6.713, 17.708], [0.264, 8.307, 21.572], [7.272, 7.061, 23.164], [0.669, 1.416, 19.689], [7.273, 8.306, 21.574], [10.071, 5.979, 16.349], [3.936, 6.284, 19.754], [8.789, 1.128, 14.352], [4.884, 8.409, 14.778], [0.375, 5.291, 14.953], [6.539, 2.882, 15.965], [7.959, 0.131, 13.166], [9.085, 7.025, 19.724], [4.893, 2.227, 15.582], [6.953, 6.664, 12.98], [2.727, 0.783, 15.135], [3.016, 4.298, 13.382], [3.757, 4.19, 15.619], [5.544, 7.736, 19.54], [2.013, 3.216, 16.381], [4.57, 7.742, 16.467], [9.165, 7.477, 16.185], [10.3, 2.263, 14.325], [1.675, 5.551, 13.696], [6.239, 5.18, 12.315]]}, "structure_after_r2SCAN": {"cell_angstrom": [10.5, 10.5, 29.0], "elements": "O O O O O O Si Si Si O O O Si O Si Si Si Si O O O O O Si O O O Si O O Si O O O Si O O O Si O O Si O O O O O Si Si O Si O O O O O Si O O Si O Si O Si Si Si O O Si O O O O Hf Hf O Hf Hf O O Hf O O O Hf O O O O O O O Hf O Hf O O O O O Hf Hf O O O Hf Hf Hf O Hf O Hf O O O Hf O Hf O O O O O Hf O O O O O Hf O O Hf O Hf O O O Hf O O Hf Hf O Al Sc Al Al O Al O O O Al O O Sc O O O O O Al O", "tags": "11001100000011010001100001110101101101101100000100001011100001010101011112222112122221212122212121222122211211112112121221211112221211111111221211111111111111111111", "positions_angstrom": [[0.185, 4.88, 12.553], [3.098, 5.196, 10.767], [2.245, 6.961, 6.198], [9.739, 0.756, 5.411], [0.238, 1.107, 11.151], [7.333, 10.127, 10.39], [4.377, 3.445, 6.979], [8.325, 4.834, 6.76], [2.793, 5.748, 7.126], [3.972, 4.904, 6.347], [1.731, 2.239, 9.049], [9.006, 8.667, 5.739], [5.099, 1.674, 11.844], [3.829, 8.517, 13.31], [6.05, 4.673, 8.987], [7.941, 9.635, 11.88], [5.438, 9.182, 6.815], [8.047, 7.608, 6.536], [8.058, 1.578, 7.182], [1.9, 2.919, 11.583], [3.512, 7.76, 10.822], [2.16, 9.079, 7.948], [0.265, 2.458, 6.988], [9.608, 6.411, 8.77], [4.755, 3.789, 8.539], [7.0, 3.937, 10.045], [1.706, 7.06, 12.626], [0.455, 10.026, 11.433], [3.973, 8.956, 6.14], [8.509, 4.028, 12.074], [6.451, 1.424, 7.06], [6.561, 2.372, 12.097], [4.388, 3.053, 11.369], [10.213, 9.863, 7.618], [9.801, 4.666, 11.22], [10.297, 3.526, 10.21], [1.187, 9.284, 5.541], [5.441, 6.015, 9.714], [4.256, 0.976, 14.791], [9.506, 5.06, 7.872], [9.442, 5.982, 10.343], [3.117, 3.938, 11.778], [5.422, 9.258, 8.458], [1.712, 4.614, 7.598], [3.032, 2.526, 6.865], [6.487, 8.022, 6.409], [5.645, 2.652, 6.348], [3.854, 6.411, 9.968], [9.346, 2.083, 6.322], [3.34, 6.514, 8.439], [2.411, 8.58, 6.413], [6.914, 4.845, 7.606], [7.246, 8.204, 12.095], [8.411, 7.38, 8.145], [0.747, 9.43, 10.014], [9.563, 9.385, 11.89], [0.925, 2.383, 10.452], [0.404, 7.352, 8.542], [8.251, 6.157, 5.823], [1.647, 2.975, 7.62], [6.047, 0.08, 6.256], [2.708, 8.225, 12.218], [5.942, 1.275, 8.592], [6.891, 3.902, 11.656], [10.173, 9.781, 5.997], [5.943, 10.44, 9.55], [8.738, 3.546, 5.838], [4.975, 0.461, 10.774], [0.667, 8.96, 8.562], [4.438, 1.14, 13.198], [1.798, 9.618, 12.225], [5.107, 10.17, 15.27], [2.006, 2.896, 19.32], [1.829, 4.876, 21.862], [8.826, 4.87, 21.868], [0.078, 0.735, 21.57], [0.083, 7.46, 22.963], [7.014, 6.675, 19.494], [4.088, 10.298, 17.994], [7.081, 5.985, 21.583], [9.226, 9.414, 16.885], [7.081, 0.736, 21.577], [5.332, 6.316, 23.394], [0.062, 3.456, 21.379], [3.579, 2.207, 22.963], [8.647, 4.946, 16.152], [1.828, 1.067, 23.38], [5.732, 4.705, 15.689], [5.326, 3.504, 23.347], [3.252, 5.393, 17.543], [1.838, 8.76, 23.326], [3.597, 8.709, 21.375], [0.074, 2.208, 22.962], [6.087, 7.38, 14.385], [3.588, 7.462, 22.962], [1.666, 10.535, 19.819], [8.833, 8.757, 23.34], [2.723, 6.08, 15.014], [1.834, 6.32, 23.386], [1.821, 3.506, 23.329], [5.333, 10.122, 21.858], [0.299, 7.386, 19.479], [8.829, 1.062, 23.388], [3.582, 0.736, 21.568], [5.338, 8.758, 23.338], [8.239, 3.117, 18.881], [5.532, 9.039, 17.637], [5.332, 4.871, 21.871], [0.547, 6.281, 17.552], [2.161, 9.893, 17.99], [1.734, 5.643, 19.783], [7.052, 6.208, 15.749], [5.324, 1.061, 23.386], [2.437, 7.93, 18.654], [1.605, 8.893, 16.276], [7.077, 2.208, 22.97], [5.394, 5.395, 19.791], [8.828, 10.121, 21.861], [8.085, 5.944, 13.888], [8.836, 6.314, 23.392], [3.587, 3.457, 21.382], [0.862, 0.972, 17.52], [3.585, 5.984, 21.578], [0.963, 1.683, 15.638], [7.404, 9.726, 17.463], [8.306, 4.927, 19.677], [6.985, 2.793, 17.473], [8.82, 3.505, 23.346], [7.075, 3.455, 21.385], [1.831, 10.126, 21.855], [-0.007, 9.046, 18.379], [0.079, 5.982, 21.577], [1.514, 4.309, 18.142], [9.558, 0.386, 15.536], [2.483, 7.182, 16.614], [8.951, 1.43, 19.644], [10.156, 3.342, 18.227], [7.71, 2.73, 14.698], [9.239, 4.3, 14.14], [6.77, 6.969, 17.525], [0.077, 8.707, 21.377], [7.085, 7.462, 22.969], [0.462, 1.678, 19.487], [7.087, 8.706, 21.38], [9.913, 6.185, 16.228], [3.747, 6.484, 19.488], [8.668, 1.275, 14.239], [4.797, 8.531, 14.669], [0.267, 5.49, 14.874], [6.409, 3.043, 15.868], [7.843, 0.221, 13.108], [8.895, 7.379, 19.559], [4.792, 2.356, 15.495], [6.862, 6.738, 12.879], [2.651, 0.888, 15.1], [2.934, 4.376, 13.341], [3.638, 4.364, 15.534], [5.34, 8.013, 19.32], [1.869, 3.388, 16.243], [4.37, 7.927, 16.331], [8.985, 7.651, 16.039], [10.181, 2.4, 14.174], [1.58, 5.662, 13.605], [6.182, 5.208, 12.268]]}, "run_times": ["melt and quench of 2 cells with the learned potential PET-MAD, 64 runs (164 atoms): 2,439 to 7,395 s each on 4 vCPUs (AMD EPYC, Intel Xeon).", "r²SCAN relaxation, 128 runs (164 atoms): 96 to 941 s each on 16 vCPUs (AMD EPYC, Intel Xeon).", "HSE06 single point, 4 runs (164 atoms): 360 to 808 s each on 16 vCPUs (AMD EPYC, Intel Xeon)."]}